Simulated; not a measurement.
{"formula": "ZnBr2·2H2O", "space_group": "Immm", "property": "spin–orbit splittings at the band edges", "method": {"name": "r²SCAN with spin–orbit coupling", "program": "dft", "known_error": "In our tests on 11 semiconductors with no atom heavier than tellurium, r²SCAN's split-off energies were typically 5% under the measured ones (in Carrier and Wei, arXiv:cond-mat/0403409), while its gaps are usually too narrow, and its spin splittings have had only one test against measurement (Sakano et al., arXiv:1205.3005)."}, "notes": ["The bands, and so the gap, were made self-consistent with spin–orbit coupling, with no atom moved.", "The crystal has an inversion, which with time reversal keeps every level twofold, so no band's spins are split.", "The remaining notes are on the crystal's structure and ground state.", "In a crystal of molecules, the gap in r²SCAN+rVV10 was typically 35 to 45% narrower than by G₀W₀ in our tests."], "structure": {"cell": {"a": 7.594, "b": 10.61, "c": 10.109}, "sites": [["Zn", "2a", 0, 0, 0], ["Zn", "4h", 0, 0.1506, 0.5], ["O", "4g", 0, 0.1961, 0], ["O", "8m", 0.1868, 0, 0.149], ["H", "8l", 0, 0.2484, 0.0788], ["H", "16o", 0.264, 0.0727, 0.1578], ["Br", "4f", 0.2544, 0.5, 0], ["Br", "8l", 0, 0.2853, 0.3108]], "relaxed_in": "r²SCAN+rVV10", "starting_structure": "a measured one from the Crystallography Open Database"}, "values": {"r²SCAN_gap_without_the_coupling_eV": 4.32, "r²SCAN_gap_with_the_coupling_eV": 4.19, "valence_top_at": "Γ", "conduction_bottom_at": "Γ", "valence_spin_splitting_meV": 0, "valence_spin_splitting_coefficient_α_eV_Å": 0, "conduction_spin_splitting_meV": 0, "conduction_spin_splitting_coefficient_α_eV_Å": 0}, "ground_state": {"method": "r²SCAN+rVV10", "program": "dft", "energy_above_hull_meV_per_atom": 1, "magnetic_order": "none"}, "notes_on_the_results": {"notes": ["Without the coupling, the valence edge at Γ has three levels within 111 meV. With it, the second pair of levels there lies 152 meV lower than the first, and the third 207 meV lower. The closest fit to one threefold level has a split-off energy of 162 meV, with the reverse of the coupling's sign in p orbitals. That doesn't count as a value, since without the coupling another level lies only 74 meV beyond them, and may be among those pairs.", "Without the coupling, the conduction edge isn't a threefold level that lies clear of the other bands, so it gets no split-off energy.", "The remaining notes are on the crystal's structure and ground state.", "Its volume ends 5% smaller than in the measured structure from which it began. The calculation leaves out thermal and zero-point expansion."]}, "run_times": {"this_property": ["r²SCAN single point (27 atoms, 3×3×3 k-mesh): 10 s on 4 vCPUs (AMD EPYC).", "r²SCAN single point (27 atoms, 96 k-points): 7 s on 16 vCPUs (AMD EPYC).", "r²SCAN single point with band energies (27 atoms, 3×3×3 k-mesh, bands at 45 k-points): 8 s on 16 vCPUs (AMD EPYC).", "r²SCAN single point with band energies (27 atoms, 3×3×3 k-mesh, bands at 5 k-points): 11 s on 4 vCPUs (AMD EPYC).", "r²SCAN+SOC single point with band energies (27 atoms, 3×3×3 k-mesh, with a search for the band edges over many further k-points): 12 s on 16 vCPUs (AMD EPYC).", "Together these used 8.6 vCPU-minutes."]}}